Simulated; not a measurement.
{"material": "amorphous Si₆₈Al₁₈Ca₁₄ oxynitride with 25% N", "nominal_atomic_percent": {"Al": 6.99, "Ca": 5.44, "N": 15.28, "O": 45.85, "Si": 26.42}, "how_its_cells_were_made": "The learned potential PET-MAD-S 1.6 cooled 6 melts of about 99 atoms (starting temperature 3600 to 4400 K) at 79 to 96 K/ps, with its pressure corrected to DFT's, to 45% of their starting temperature, and then to 300 K in a few ps. VASP, in r²SCAN+rVV10 without spin, then relaxed each glass's atoms and volume at 0 K. Springs kept the hot anions from pairing. So fast a quench leaves more disorder than a real glass has, and the composition may really crystallise or unmix.", "cells": 6, "density": {"method": "The volume that VASP's r²SCAN+rVV10 gave after the learned potential's quench.", "known_error": "It was 4% from the measured density (root mean square) in 45 oxide glasses and dense films.", "g_per_cm3": 2.79}, "thermal_conductivity": {"method": "Calculated by the harmonic theory of Allen and Feldman, in r²SCAN+rVV10 without spin, by our plane-wave PAW DFT code. That relaxed each cell's atoms again at its volume, to 0.003 eV/Å, and found its force constants by perturbation theory, at 500 eV and Γ. They were interpolated to 4×4×4 wavevectors, with the long-ranged forces of the Born charges. A mode's diffusivity sums its couplings to the others by the heat flux, and we gave that sum's delta function a Gaussian's standard deviation of 1.5 to 1.6 meV, which is four spacings of the lower half of the modes. The modes have Bose–Einstein statistics, and the structure is frozen at every temperature. Anharmonicity, the long free paths of sound waves, any electrons' heat and a film's interfaces are left out.", "known_error": "It usually reads low, and it failed its check on films. For about 55 bulk oxide glasses at room temperature, it gave a median 0.8 of the measured value, and 0.65 to 1.1 for eight in ten. About a quarter of those were measured as diffusivities, which we multiplied by our own heat capacities. For 19 oxide and nitride films the median was 0.8 too, but that range was 0.5 to 1.6, and it predicted the changes between one laboratory's films no better than assuming none. In–Zn and In–Ga–Zn oxides read 0.45 to 0.75, and no oxide of Hf or Zr could be checked. Other temperatures are nearly unchecked, and the cold values can be much lower still, as Si₃N₄'s was at 100 K.", "numerical_tests": "In tests on three to fourteen oxide cells each, other k-points, a higher cutoff or HSE06 moved the value at 300 K by under 2%. Twice the atoms moved Al₂O₃'s by 2%, and SiO₂'s by −1 ± 8%. VASP's force constants, with our own sum, agreed within 3% in two cells.", "at_300_k_w_per_m_k": 1.04, "its_standard_error_over_the_cells": 0.02, "by_cell_at_300_k_w_per_m_k": {"1": 0.994, "2": 1.07, "3": 1.05, "4": 0.983, "5": 1.07, "6": 1.04}, "thermal_diffusivity_at_300_k_mm2_per_s": 0.511, "by_temperature_w_per_m_k": {"100 K": 0.457, "150 K": 0.677, "200 K": 0.836, "250 K": 0.951, "300 K": 1.04, "400 K": 1.15, "500 K": 1.22, "600 K": 1.27}}, "minimum_thermal_conductivity": {"method": "Cahill and Pohl's formula, for comparison, with the speeds of sound from Voigt's averages of VASP's r²SCAN+rVV10 elastic constants. For those a learned potential proposed how the ions follow a strain.", "known_error": "For about 75 oxides and nitrides, the value at 300 K was a median 1.0 times the measured one, and 0.7 to 1.6 for eight in ten. Such cells' Young's moduli average about a fifth under the measured ones, so the speeds are probably a tenth low.", "longitudinal_and_transverse_speeds_km_per_s": [7.35, 4.15], "at_300_k_w_per_m_k": 1.3, "at_high_temperature_w_per_m_k": 1.6}, "thermodynamics": {"method": "Our harmonic sums over the same r²SCAN+rVV10 modes of our DFT code, at constant volume.", "known_error": "They weren't checked against measurements. They leave out anharmonicity, expansion, the glass transition and the configurational entropy.", "heat_capacity_j_per_g_k": {"100 K": 0.238, "150 K": 0.393, "200 K": 0.526, "250 K": 0.636, "300 K": 0.728, "400 K": 0.863, "500 K": 0.952, "600 K": 1.01}, "vibrational_entropy_at_300_k_j_per_k_and_mole_of_atoms": 13.6, "zero_point_energy_mev_per_atom": 99.0}, "vibrations": {"method": "Our sums over the same harmonic r²SCAN+rVV10 modes and Allen–Feldman diffusivities of our DFT code, with the cells pooled. A participation ratio is 1 where all atoms share a mode's energy equally.", "known_error": "They weren't checked against measurements. In four cells of various glasses, VASP's wavenumbers agreed within about 5 cm⁻¹ (root mean square). So small a cell describes the lowest band poorly, and overstates a localised mode's participation ratio.", "columns": ["per cent of the modes", "their mean diffusivity in mm²/s", "per cent of the conductivity at 300 K", "their mean participation ratio at Γ", "per cent of the infrared intensity at Γ, by the Born charges of every cell"], "by_wavenumber_per_cm": {"0 to 100": [3.8, 1.026, 12.3, 0.26, 0.3], "100 to 200": [11.8, 0.69, 24.9, 0.38, 1.5], "200 to 300": [13.6, 0.591, 22.8, 0.46, 2.7], "300 to 400": [13.5, 0.494, 17.0, 0.48, 6.1], "400 to 500": [12.0, 0.404, 10.7, 0.46, 9.1], "500 to 600": [7.5, 0.341, 4.8, 0.4, 5.7], "600 to 700": [6.7, 0.289, 3.0, 0.32, 5.6], "700 to 800": [6.8, 0.196, 1.6, 0.24, 9.6], "800 to 900": [6.1, 0.138, 0.8, 0.17, 14.4], "900 to 1000": [6.8, 0.177, 0.9, 0.16, 22.0], "1000 to 1100": [7.0, 0.237, 0.9, 0.19, 14.5], "1100 to 1200": [3.7, 0.234, 0.4, 0.11, 6.6], "1200 to 1300": [0.7, 0.134, 0.0, 0.04, 1.8]}}, "dielectric_response": {"method": "Perturbation theory in r²SCAN+rVV10 by our DFT code, on a shifted 2×2×2 mesh, with the ions' part from the harmonic modes at Γ. One soft mode can dominate that part in a cell, so these are medians over every cell.", "known_error": "These weren't themselves checked against measurements. In 356 oxide cells both constants were a median 2% above those of a method in VASP, whose static constant erred by about 25% against measured oxides. That one was 1.6 to 1.8 times too high for five of nine films with much La or Zr, and only 0.4 to 0.6 of the four highest measured constants, those of Nb₂O₅, SrTa₂O₆, LaLuO₃ and a bismuth borate.", "electronic_dielectric_constant": 2.86, "static_dielectric_constant": 7.19, "mean_born_charges_e": {"Al": 2.77, "Ca": 2.4, "N": -2.13, "O": -1.82, "Si": 3.15}}, "run_times": ["r²SCAN+rVV10 relaxation, perturbation theory with a field and Allen–Feldman sums in our DFT code, 6 runs (98 to 100 atoms): 243 to 519 s each on 16 vCPUs (AMD EPYC)."]}